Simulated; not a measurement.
{"formula": "CsLuCdTe3", "space_group": "Cmcm", "property": "electric field gradients and quadrupole couplings", "method": {"name": "r²SCAN+rVV10", "program": "dft", "known_error": "In our tests on 74 crystals, 83 quadrupole couplings of various elements lay typically 10% from the measured ones, and within 25% four times in five, though small ones can be far off."}, "notes": ["The gradients are for atoms at rest. Vzz is the tensor's principal value of largest size. A coupling is the size of eQVzz/h, for the isotope's tabulated quadrupole moment Q (Stone, IAEA, INDC(NDS)-0833, 2021). A site's number counts its element's sites in the structure's order.", "Spin–orbit coupling is left out, which can move the gradients at and beside Lu and Te. In our tests it moved some heavy elements' by next to nothing, and Bi's in Bi₂Se₃ by over half.", "The remaining notes are on the crystal's structure and ground state.", "The gap in r²SCAN+rVV10 is typically 20 to 30% too narrow, by our tests.", "With spin–orbit coupling a gap in r²SCAN+rVV10 is usually too narrow, so it needn't be nearer the real one than the gap without."], "caution": "Some of these results are doubtful; see the notes after them.", "structure": {"cell": {"a": 4.438, "b": 16.738, "c": 11.662}, "sites": [["Cs", "4c", 0, 0.2507, 0.25], ["Lu", "4a", 0, 0, 0], ["Cd", "4c", 0, 0.5422, 0.25], ["Te", "4c", 0, 0.9365, 0.25], ["Te", "8f", 0, 0.3771, 0.5419]], "relaxed_in": "r²SCAN+rVV10", "starting_structure": "a measured one from the Crystallography Open Database"}, "values": {"sites": {"Cs": {"Vzz_1e21_V_per_m2": 3.83, "asymmetry": 0.18, "Vzz_axis": "along a", "isotope": "133Cs", "quadrupole_coupling_size_MHz": 0.318, "highest_NQR_line_MHz": 0.068}, "Lu": {"Vzz_1e21_V_per_m2": 9.75, "asymmetry": 0.09, "isotope": "175Lu", "quadrupole_coupling_size_MHz": 823, "highest_NQR_line_MHz": 176}, "Cd": {"Vzz_1e21_V_per_m2": -4.92, "asymmetry": 0.5}, "Te1": {"Vzz_1e21_V_per_m2": 8.06, "asymmetry": 0.99}, "Te2": {"Vzz_1e21_V_per_m2": 21.4, "asymmetry": 0.24}}}, "ground_state": {"method": "r²SCAN+rVV10", "program": "dft", "energy_above_hull_meV_per_atom": 0, "magnetic_order": "none"}, "notes_on_the_results": {"notes": ["Where the asymmetry is near 1, Vzz's sign and axis say little."]}, "run_times": {"this_property": ["r²SCAN+rVV10 single point with electric field gradients (12 atoms, 120 k-points): 39 s on 4 vCPUs (AMD EPYC)."]}}